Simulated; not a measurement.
{"material": "amorphous Si₀.₇Hf₀.₃O₂ on SiGe", "family": "amorphous insulators on silicon, germanium and other cubic channels", "design": {"channel": "SiGe", "host": "Si", "guest": "Hf", "share": 0.3, "nitrogen": 0}, "what": "one cell of amorphous Si₀.₇Hf₀.₃O₂", "formula": "Hf11O74Si26", "method": "Quenched from the melt with the learned potential PET-MAD, which also gave the vibrations, and relaxed with its cell in r²SCAN (our DFT code). The gap with vibrations is from one snapshot, so its difference from the gap at rest is noisy. A gap is at Γ. It passes over one filled level for every 20 anions, and up to as many empty ones that are spread over fewer than ten atoms. The optical permittivity is from r²SCAN in VASP.", "check_against_measurements": {"summary": "This method failed its check, against internal photoemission from one group on 12 channels and photoemission from seven groups on silicon. Between channels, a change in the insulator's conduction edge over the channel's valence edge was 0.68 eV off (root mean square), where 0.5 was allowed and predicting no change gives 0.70. A change of insulator was 0.69 eV off for electrons, against 0.64, and 0.87 for holes, against 0.92. Without silica, both were about twice as far off as predicting no change. Against internal photoemission, the conduction edges of insulators other than silica lay 0.5 eV too low on silicon, on average, and 0.5 eV too high on germanium. Barriers for holes were 0.7 eV too high on average, and Al₂O₃'s and HfO₂'s on silicon 0.9 to 2.3 eV too high. Nine of the alloy channels weren't compared, SiGe among them. The channel's gap, which the barrier for electrons subtracts, is unchecked, as are the density, the permittivity and the bonds.", "properties": {}}, "caveats": ["By our own rule, a cell is partly crystallised if its cations' strongest Bragg peak is over half a perfect crystal's. Glassy ones have 0.15 to 0.4 of it, and some lie between.", "The hybrid's gaps of these glasses can miss those of real films by about 2 eV either way. Silica's is 9.9 eV against a measured 8.9 (Afanas'ev and Stesmans, 2000)."], "quench_ps": 13.8, "partly_crystallised": false, "density_g_cm3": 3.914, "optical_permittivity_zz": 2.563, "gap_ev": {"r2scan": 5.406, "hse06": 6.572, "dielectric_dependent_pbe0": 8.76, "dielectric_dependent_pbe0_with_vibrations": 8.235}, "cations": {"Hf": {"anions_around": 5.364, "median_bond_angstrom": 2.063}, "Si": {"anions_around": 4.0, "median_bond_angstrom": 1.621}}, "largest_force_left_ev_angstrom": 0.02, "structure_from_learned_potential": {"lattice_angstrom": [[11.865, 0.0, 0.0], [0.0, 11.865, 0.0], [0.0, 0.0, 11.865]], "sites_fractional": [["O", 0.6173, 0.6452, 0.8195], ["Hf", 0.7014, 0.5343, 0.3818], ["O", 0.898, 0.8904, 0.2801], ["O", 0.3797, 0.8886, 0.056], ["Hf", 0.878, 0.6992, 0.9406], ["O", 0.6672, 0.4372, 0.9064], ["Hf", 0.377, 0.1035, 0.3406], ["O", 0.5494, 0.8498, 0.8407], ["O", 0.1396, 0.8946, 0.3411], ["Si", 0.2104, 0.1859, 0.6751], ["O", 0.8838, 0.2556, 0.3029], ["O", 0.5977, 0.2546, 0.8052], ["O", 0.4727, 0.1676, 0.21], ["Si", 0.2181, 0.2219, 0.0922], ["O", 0.9712, 0.3466, 0.9865], ["O", 0.5774, 0.2709, 0.0346], ["O", 0.4198, 0.0293, 0.8982], ["Si", 0.7941, 0.1988, 0.2175], ["Hf", 0.1702, 0.7374, 0.3155], ["O", 0.3108, 0.2471, 0.7397], ["O", 0.5948, 0.4479, 0.4735], ["Hf", 0.9381, 0.8414, 0.712], ["Si", 0.9112, 0.5614, 0.6951], ["O", 0.7803, 0.7984, 0.824], ["Si", 0.7602, 0.5862, 0.144], ["O", 0.5212, 0.8127, 0.4614], ["O", 0.0311, 0.7113, 0.2344], ["O", 0.2752, 0.3065, 0.182], ["Hf", 0.0534, 0.9332, 0.9678], ["Si", 0.9651, 0.4625, 0.0624], ["O", 0.6935, 0.883, 0.3436], ["O", 0.6775, 0.2691, 0.2253], ["O", 0.1932, 0.2465, 0.5526], ["O", 0.3011, 0.7407, 0.2125], ["O", 0.3007, 0.4665, 0.3433], ["Si", 0.6797, 0.1575, 0.7559], ["O", 0.2342, 0.5038, 0.8243], ["Si", 0.7964, 0.9685, 0.3289], ["O", 0.0686, 0.8322, 0.6142], ["Si", 0.3237, 0.9825, 0.6081], ["O", 0.6574, 0.5475, 0.2224], ["Si", 0.382, 0.8464, 0.1848], ["Si", 0.3231, 0.9938, 0.9879], ["O", 0.9762, 0.5746, 0.9896], ["O", 0.0859, 0.2284, 0.7292], ["O", 0.0304, 0.5586, 0.7626], ["O", 0.8197, 0.6871, 0.2189], ["Si", 0.3586, 0.3626, 0.2735], ["Si", 0.5576, 0.8882, 0.3526], ["O", 0.1609, 0.455, 0.6196], ["O", 0.2038, 0.1113, 0.293], ["O", 0.6174, 0.4683, 0.6912], ["O", 0.5055, 0.8303, 0.2382], ["Si", 0.1788, 0.9871, 0.2475], ["O", 0.6917, 0.6722, 0.4674], ["O", 0.4063, 0.4316, 0.5898], ["O", 0.813, 0.5497, 0.794], ["O", 0.855, 0.1997, 0.0951], ["O", 0.3437, 0.0565, 0.4986], ["O", 0.8581, 0.4896, 0.3808], ["O", 0.2087, 0.6712, 0.6856], ["O", 0.0761, 0.3745, 0.4288], ["O", 0.9949, 0.1161, 0.947], ["Si", 0.1833, 0.7643, 0.5884], ["O", 0.9208, 0.19, 0.5891], ["O", 0.2106, 0.9444, 0.9275], ["Si", 0.551, 0.2691, 0.1702], ["Si", 0.5912, 0.7277, 0.5407], ["Si", 0.9766, 0.2185, 0.0382], ["O", 0.3637, 0.2765, 0.386], ["O", 0.8437, 0.4732, 0.1333], ["O", 0.6443, 0.7914, 0.6494], ["O", 0.0036, 0.7893, 0.8661], ["O", 0.286, 0.1046, 0.0625], ["O", 0.517, 0.0138, 0.3655], ["Hf", 0.0272, 0.3309, 0.582], ["Si", 0.6758, 0.5241, 0.8021], ["Si", 0.5027, 0.9737, 0.8046], ["Si", 0.5302, 0.4909, 0.5856], ["O", 0.7431, 0.6416, 0.0224], ["O", 0.1787, 0.6907, 0.4729], ["O", 0.5078, 0.6266, 0.5815], ["O", 0.3209, 0.9546, 0.2477], ["O", 0.0165, 0.9756, 0.8013], ["O", 0.8027, 0.1735, 0.8131], ["O", 0.4551, 0.3938, 0.9036], ["O", 0.8956, 0.6864, 0.6473], ["O", 0.222, 0.0514, 0.6762], ["O", 0.6194, 0.0419, 0.7915], ["Si", 0.1602, 0.5507, 0.7226], ["Hf", 0.3046, 0.3609, 0.8582], ["Hf", 0.2774, 0.3901, 0.494], ["Si", 0.8212, 0.0926, 0.5687], ["O", 0.2845, 0.8547, 0.5834], ["O", 0.7691, 0.0673, 0.2407], ["O", 0.9141, 0.4476, 0.6193], ["O", 0.1097, 0.9606, 0.132], ["O", 0.4812, 0.3818, 0.2156], ["O", 0.7047, 0.148, 0.6178], ["Si", 0.6484, 0.7738, 0.7854], ["Hf", 0.9675, 0.3975, 0.305], ["O", 0.9252, 0.8163, 0.0654], ["O", 0.0498, 0.4485, 0.1686], ["Hf", 0.9539, 0.1223, 0.7717], ["O", 0.2183, 0.2907, 0.9747], ["Si", 0.9186, 0.78, 0.2016], ["Si", 0.5765, 0.3349, 0.9148], ["O", 0.0839, 0.2072, 0.1226], ["O", 0.4346, 0.9733, 0.6872], ["O", 0.8223, 0.0344, 0.4474], ["O", 0.8656, 0.999, 0.661]]}, "structure_after_r2scan": {"lattice_angstrom": [[11.703, 0.108, 0.053], [0.108, 11.78, -0.296], [0.053, -0.296, 11.943]], "sites_fractional": [["O", 0.6104, 0.6502, 0.814], ["Hf", 0.6998, 0.5267, 0.3704], ["O", 0.9073, 0.8896, 0.2803], ["O", 0.3921, 0.8918, 0.0505], ["Hf", 0.8762, 0.6955, 0.9367], ["O", 0.6579, 0.4488, 0.9067], ["Hf", 0.3784, 0.1038, 0.3406], ["O", 0.5448, 0.8553, 0.8357], ["O", 0.1489, 0.8897, 0.3372], ["Si", 0.2182, 0.1922, 0.6799], ["O", 0.8873, 0.2452, 0.3104], ["O", 0.5978, 0.259, 0.8138], ["O", 0.474, 0.1682, 0.2078], ["Si", 0.2128, 0.2242, 0.0925], ["O", 0.9589, 0.3377, 0.986], ["O", 0.5881, 0.2791, 0.0416], ["O", 0.4152, 0.0355, 0.8942], ["Si", 0.7931, 0.1926, 0.2259], ["Hf", 0.1819, 0.7309, 0.3085], ["O", 0.3165, 0.2562, 0.7481], ["O", 0.5963, 0.445, 0.4673], ["Hf", 0.9359, 0.8384, 0.7114], ["Si", 0.9067, 0.5605, 0.6933], ["O", 0.7782, 0.7994, 0.8225], ["Si", 0.7495, 0.5976, 0.1379], ["O", 0.5237, 0.8129, 0.4572], ["O", 0.0425, 0.7077, 0.2269], ["O", 0.2706, 0.3089, 0.1845], ["Hf", 0.0542, 0.9284, 0.9673], ["Si", 0.9472, 0.4591, 0.0604], ["O", 0.6997, 0.8765, 0.3444], ["O", 0.6775, 0.2707, 0.2369], ["O", 0.2027, 0.2474, 0.5587], ["O", 0.3086, 0.7404, 0.1984], ["O", 0.2948, 0.472, 0.347], ["Si", 0.6829, 0.1599, 0.7628], ["O", 0.2303, 0.5137, 0.83], ["Si", 0.8, 0.9649, 0.331], ["O", 0.0655, 0.8259, 0.6085], ["Si", 0.3277, 0.9821, 0.6045], ["O", 0.6468, 0.5668, 0.2206], ["Si", 0.3898, 0.846, 0.1758], ["Si", 0.3253, 0.9922, 0.9858], ["O", 0.9688, 0.5679, 0.9889], ["O", 0.0897, 0.2333, 0.7341], ["O", 0.024, 0.5663, 0.7656], ["O", 0.8271, 0.6863, 0.2142], ["Si", 0.3555, 0.3649, 0.2763], ["Si", 0.562, 0.8855, 0.3502], ["O", 0.1568, 0.4551, 0.6265], ["O", 0.2012, 0.1109, 0.2989], ["O", 0.6138, 0.4665, 0.6874], ["O", 0.5122, 0.8279, 0.2332], ["Si", 0.1795, 0.9852, 0.2476], ["O", 0.6947, 0.6653, 0.4623], ["O", 0.4045, 0.4369, 0.5865], ["O", 0.8082, 0.5506, 0.7932], ["O", 0.85, 0.1926, 0.1018], ["O", 0.343, 0.0494, 0.4935], ["O", 0.8604, 0.4808, 0.3704], ["O", 0.2076, 0.6711, 0.6821], ["O", 0.0836, 0.3683, 0.4345], ["O", 0.9969, 0.1101, 0.9506], ["Si", 0.1861, 0.7609, 0.5843], ["O", 0.9265, 0.1841, 0.5948], ["O", 0.2141, 0.9349, 0.9277], ["Si", 0.5531, 0.2703, 0.1742], ["Si", 0.5928, 0.7276, 0.5357], ["Si", 0.9705, 0.2147, 0.0422], ["O", 0.3611, 0.2797, 0.3845], ["O", 0.8181, 0.4747, 0.1139], ["O", 0.6461, 0.7924, 0.6459], ["O", 0.0006, 0.7866, 0.8633], ["O", 0.2818, 0.1047, 0.0628], ["O", 0.5222, 0.0145, 0.3627], ["Hf", 0.0304, 0.3244, 0.5857], ["Si", 0.6688, 0.5262, 0.7996], ["Si", 0.503, 0.9799, 0.8003], ["Si", 0.5305, 0.4922, 0.5805], ["O", 0.7352, 0.6597, 0.0218], ["O", 0.1892, 0.6871, 0.4658], ["O", 0.5085, 0.6293, 0.5771], ["O", 0.3252, 0.9564, 0.2414], ["O", 0.0208, 0.9705, 0.8009], ["O", 0.8079, 0.1744, 0.8185], ["O", 0.4475, 0.3945, 0.9253], ["O", 0.8895, 0.6819, 0.643], ["O", 0.2283, 0.0566, 0.6783], ["O", 0.6229, 0.0447, 0.7952], ["Si", 0.1571, 0.5564, 0.7276], ["Hf", 0.2977, 0.3698, 0.8707], ["Hf", 0.2718, 0.3963, 0.495], ["Si", 0.824, 0.09, 0.5739], ["O", 0.2868, 0.8527, 0.5866], ["O", 0.7657, 0.0621, 0.2468], ["O", 0.9125, 0.4424, 0.6187], ["O", 0.1102, 0.9593, 0.1326], ["O", 0.4799, 0.3851, 0.2211], ["O", 0.7064, 0.1497, 0.6252], ["Si", 0.6466, 0.7762, 0.7809], ["Hf", 0.9779, 0.3828, 0.3079], ["O", 0.931, 0.813, 0.0644], ["O", 0.0294, 0.4471, 0.168], ["Hf", 0.9616, 0.1201, 0.7746], ["O", 0.2094, 0.2918, 0.9781], ["Si", 0.9274, 0.7769, 0.1974], ["Si", 0.5752, 0.3419, 0.9251], ["O", 0.0775, 0.2122, 0.1288], ["O", 0.4424, 0.9799, 0.6799], ["O", 0.8247, 0.0322, 0.4507], ["O", 0.8675, 0.9967, 0.6629]]}, "run_times": ["r²SCAN and HSE06 on the channel's crystal in our DFT code (8 atoms): 40 s on 16 vCPUs (AMD EPYC).", "melt, quench and vibrations of the glass with PET-MAD, 6 runs (111 atoms): 2,100 to 2,562 s each on 4 vCPUs (AMD EPYC).", "r²SCAN relaxation of the glass in our DFT code, 6 runs (111 atoms): 136 to 384 s each on 16 vCPUs (AMD EPYC, Intel Xeon).", "levels of the glass in our DFT code, once with HSE06 and twice with dielectric-dependent PBE0, 6 runs (111 atoms): 381 to 595 s each on 16 vCPUs (AMD EPYC, Intel Xeon).", "melt and quench of the insulator on the channel with PET-MAD, 10 runs (233 atoms): 739 to 1,615 s each on 16 vCPUs (AMD EPYC, Intel Xeon).", "r²SCAN relaxation of the stack in our DFT code, 10 runs (233 atoms): 182 to 507 s each on 16 vCPUs (AMD EPYC, Intel Xeon)."]}